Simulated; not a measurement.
{"material": "amorphous C₈₂H₁₈ at 2.656 g/cm³", "family": "covalent amorphous films", "design": {"base": "C", "second": "H", "second_percent": 18, "third": null, "third_percent": 0, "fourth": null, "fourth_percent": 0, "packing": 86}, "nominal_atomic_percent": {"C": 82.0, "H": 18.0}, "method": "One cell of this glass, which learned potentials quenched from the melt and DFT then relaxed. One cell's values scatter about the glass's. Springs hindered gas molecules from forming while it was hot, and where there is Si they also hinder any O from bonding to C or H. The density is an input. So fast a quench leaves far more dangling bonds than a real film has, and the composition may really crystallise or unmix. VASP then calculated the cells in r²SCAN+rVV10 at one k-point, without spin. A cell counts as relaxed if no force is over 0.15 eV/Å. A learned potential proposes how the ions follow a strain or a field, and directions in which it slides are pinned. That can leave one cell's modulus a fifth too high. The moduli are Voigt's averages, an upper bound. Neighbours are counted within 0.4 Å of the sum of their covalent radii but not across four-membered rings, and their means are over the atoms other than hydrogen. The mean bond length averages each kind of bond's median, and leaves out bonds to hydrogen. The formation energy is from the elements' crystals and molecules, whose runs had their own cutoff and k-meshes, with no correction. The electrons' responses are plain r²SCAN's. The spectrum is of independent electrons on a finer mesh, with the empty bands raised by HSE06's shift. The index is at 633 nm, from ε∞ in a finite field, with that spectrum's dispersion. A defect's absorption can pull a cell's index below √ε∞.", "check_against_measurements": {"summary": "Against measurements on deposited films, at their measured densities, this method's mean error, and its root-mean-square error in a change, were: Young's modulus 15% high and 31% (9 cases, and 4 with no value); index 31% high and 76% (10 cases, and 7 with no value); dielectric constant κ 4% low and 23% (13 cases, and 1 with no value). Over amorphous materials of all sorts, they were 1% high and 2% for 50 bond lengths, and 1% high and 13% for 53 coordination numbers. The index did no better than predicting no change. No formation energy or thermal conductivity was compared.", "properties": {"Young's modulus": {"bar": "missed, with an error in a change of 31%, against a bar of 22% and 143% for predicting no change", "least_change_taken_as_resolved": "37%"}, "dielectric constant κ": {"bar": "missed, with an error in a change of 23%, against a bar of 15% and 40% for predicting no change", "least_change_taken_as_resolved": "27%"}, "mean bond length": {"bar": "missed, with an error in a change of 2.7% among films, against a bar of 2% and 22% for predicting no change", "least_change_taken_as_resolved": "4%"}, "mean coordination number": {"bar": "missed, with an error in a change of 13% (15% among films), against a bar of 10% and 69% for predicting no change", "least_change_taken_as_resolved": "17%"}}, "failed": {"refractive index": "an error in a change of 76%, against a bar of 3.5% and 18% for predicting no change"}}, "atoms_in_the_cell": {"C": 91, "H": 20}, "density_g_per_cm3": 2.656, "youngs_modulus_gpa": 491.586, "mean_coordination": 3.626, "mean_bond_length_angstrom": 1.519, "formation_energy_ev_per_atom": 0.462, "pressure_gpa": 6.857, "bulk_modulus_gpa": 265.081, "shear_modulus_gpa": 206.389, "hse06_gap_between_levels_at_gamma_ev": 0.557, "failures": ["It gave no response to a field. Its gap in r²SCAN is under 0.25 eV, which is too narrow for a finite field."], "structure_from_the_learned_potential": {"cubic_cell_side_angstrom": 8.862, "positions_angstrom": {"C": [[4.818, 0.208, 3.421], [2.125, 7.172, 3.733], [1.839, 4.663, 4.488], [3.683, 8.815, 5.777], [5.689, 5.75, 6.382], [6.679, 7.766, 5.352], [2.286, 2.025, 8.78], [5.565, 2.919, 4.607], [1.788, 5.086, 1.982], [2.071, 3.577, 1.87], [7.794, 7.307, 1.087], [4.016, 3.447, 7.401], [3.232, 6.264, 7.73], [1.335, 7.557, 1.06], [0.225, 3.507, 7.199], [3.146, 5.664, 6.413], [0.262, 6.775, 1.176], [5.081, 1.049, 0.573], [1.599, 0.596, 6.909], [8.821, 3.17, 3.108], [5.163, 5.806, 0.131], [7.684, 7.236, 4.498], [4.142, 8.368, 6.946], [4.234, 4.703, 4.477], [7.445, 6.003, 3.39], [3.118, 7.757, 2.809], [2.989, 2.973, 2.932], [3.227, 7.746, 7.941], [3.178, 2.56, 6.653], [8.398, 2.268, 6.951], [3.699, 7.935, 0.516], [0.124, 0.971, 7.341], [3.638, 5.427, 0.056], [2.211, 0.2, 5.479], [7.198, 4.646, 8.328], [0.811, 2.753, 1.999], [5.755, 5.542, 1.531], [2.505, 1.484, 3.144], [8.267, 4.624, 7.291], [7.469, 8.448, 0.282], [5.281, 3.781, 7.137], [5.513, 4.187, 2.159], [7.458, 2.935, 3.022], [6.89, 6.507, 2.003], [6.718, 4.897, 5.563], [5.475, 6.989, 1.999], [2.604, 3.259, 0.477], [5.944, 8.602, 8.756], [6.636, 4.974, 4.092], [1.384, 1.349, 2.149], [0.52, 5.334, 1.233], [0.396, 4.08, 4.19], [2.025, 0.951, 0.816], [2.415, 1.726, 7.433], [4.683, 7.53, 3.145], [6.569, 3.069, 1.726], [5.857, 1.694, 1.697], [5.814, 5.029, 7.79], [7.267, 2.366, 6.182], [8.009, 5.312, 6.11], [3.494, 0.403, 2.674], [0.9, 7.126, 7.231], [6.112, 0.214, 5.6], [3.111, 2.519, 5.189], [7.082, 3.327, 0.289], [8.657, 0.254, 8.536], [2.997, 5.774, 1.415], [1.188, 8.697, 0.21], [5.613, 8.41, 7.158], [6.28, 7.132, 6.581], [3.429, 4.025, 8.592], [3.675, 0.459, 1.113], [1.742, 7.726, 4.903], [7.128, 1.303, 5.17], [0.047, 5.54, 3.842], [1.97, 5.489, 5.733], [6.599, 2.038, 3.924], [5.426, 4.271, 3.708], [4.472, 2.03, 4.963], [4.721, 0.576, 4.937], [2.755, 7.226, 1.43], [5.865, 1.161, 2.926], [3.022, 3.783, 4.27], [8.675, 6.237, 5.206], [1.539, 5.763, 3.395], [2.116, 1.471, 4.622], [5.132, 7.408, 0.549], [6.234, 3.444, 5.952], [1.786, 8.23, 7.747], [4.348, 5.411, 5.664], [1.078, 6.702, 5.816]], "H": [[3.988, 2.855, 2.57], [3.746, 5.559, 2.164], [8.564, 4.774, 1.667], [4.826, 6.943, 4.045], [0.273, 2.769, 1.067], [0.638, 0.608, 2.441], [8.241, 7.961, 3.897], [7.149, 6.923, 7.226], [0.652, 4.961, 0.217], [1.253, 3.592, 6.901], [4.896, 1.731, 8.613], [1.065, 6.251, 7.853], [6.408, 2.732, 8.547], [1.097, 1.846, 4.717], [7.998, 2.779, 0.173], [8.087, 0.816, 5.012], [7.491, 5.494, 0.072], [4.606, 3.882, 1.668], [8.734, 7.416, 7.37], [8.754, 3.77, 5.098]]}}, "structure_relaxed_by_dft": {"cubic_cell_side_angstrom": 8.862, "positions_angstrom": {"C": [[4.789, 0.234, 3.458], [2.12, 7.139, 3.714], [1.788, 4.658, 4.456], [3.669, 8.761, 5.775], [5.666, 5.783, 6.384], [6.761, 7.847, 5.472], [2.36, 2.0, 8.694], [5.545, 2.968, 4.693], [1.786, 5.072, 1.948], [2.081, 3.571, 1.808], [7.8, 7.293, 1.059], [4.076, 3.455, 7.36], [3.234, 6.256, 7.724], [1.344, 7.55, 1.064], [0.254, 3.513, 7.169], [3.126, 5.636, 6.39], [0.27, 6.763, 1.158], [5.06, 1.047, 0.599], [1.638, 0.564, 6.887], [8.803, 3.149, 3.07], [5.163, 5.797, 0.129], [7.869, 7.528, 4.831], [4.119, 8.362, 6.968], [4.186, 4.705, 4.454], [7.427, 5.775, 3.241], [3.12, 7.735, 2.808], [2.967, 2.965, 2.894], [3.22, 7.728, 7.949], [3.429, 2.456, 6.525], [8.412, 2.255, 6.961], [3.697, 7.922, 0.526], [0.149, 0.961, 7.314], [3.651, 5.428, 0.037], [2.212, 0.168, 5.46], [7.212, 4.631, 8.314], [0.809, 2.764, 1.927], [5.739, 5.528, 1.517], [2.465, 1.477, 3.116], [8.285, 4.61, 7.282], [7.469, 8.453, 0.287], [5.342, 3.785, 7.175], [5.526, 4.167, 2.159], [7.475, 2.826, 2.972], [6.902, 6.462, 1.971], [6.734, 4.934, 5.578], [5.485, 6.97, 2.015], [2.663, 3.255, 0.43], [5.925, 8.623, 8.793], [6.577, 5.083, 4.086], [1.363, 1.362, 2.093], [0.524, 5.321, 1.204], [0.353, 4.067, 4.182], [2.052, 0.951, 0.775], [2.559, 1.643, 7.393], [4.697, 7.539, 3.163], [6.578, 3.026, 1.715], [5.821, 1.687, 1.721], [5.824, 5.046, 7.786], [7.287, 2.388, 6.198], [8.011, 5.367, 6.106], [3.465, 0.392, 2.687], [0.879, 7.114, 7.218], [6.068, 0.268, 5.65], [3.002, 2.554, 5.105], [7.073, 3.295, 0.267], [8.664, 0.256, 8.533], [3.001, 5.757, 1.398], [1.191, 8.694, 0.206], [5.585, 8.438, 7.202], [6.266, 7.153, 6.652], [3.448, 4.029, 8.547], [3.65, 0.451, 1.123], [1.756, 7.686, 4.894], [7.085, 1.334, 5.199], [8.839, 5.578, 3.822], [1.943, 5.451, 5.731], [6.552, 2.075, 3.959], [5.39, 4.294, 3.718], [4.391, 2.052, 5.196], [4.701, 0.567, 4.98], [2.76, 7.206, 1.429], [5.811, 1.188, 2.964], [2.974, 3.782, 4.222], [8.663, 6.303, 5.187], [1.509, 5.751, 3.372], [2.063, 1.45, 4.596], [5.137, 7.406, 0.566], [6.264, 3.486, 5.969], [1.786, 8.199, 7.738], [4.313, 5.406, 5.645], [1.096, 6.682, 5.803]], "H": [[3.984, 2.838, 2.587], [3.738, 5.53, 2.16], [8.573, 4.752, 1.642], [4.846, 6.958, 4.069], [0.271, 2.79, 0.99], [0.594, 0.632, 2.365], [8.293, 8.119, 4.023], [7.1, 6.91, 7.32], [0.651, 4.941, 0.186], [1.242, 3.587, 6.725], [4.89, 1.744, 8.642], [0.987, 6.239, 7.842], [6.371, 2.726, 8.522], [1.016, 1.753, 4.682], [7.975, 2.721, 0.13], [8.036, 0.846, 5.009], [7.551, 5.453, 0.072], [4.624, 3.852, 1.658], [8.725, 7.463, 7.303], [8.697, 3.731, 5.067]]}}, "run_times": ["melt and quenches on learned NEPs in LAMMPS, and an anneal on PET-MAD-S 1.6, 6 runs (111 to 112 atoms): 6,472 to 8,138 s each on 4 vCPUs (AMD EPYC).", "r²SCAN+rVV10 relaxation in VASP, 5 runs (111 to 112 atoms): 247 to 1,409 s each on 16 vCPUs (AMD EPYC, Intel Xeon).", "a step, with no result, 3 runs: 42 to 63 s each on 16 vCPUs (AMD EPYC, Intel Xeon).", "r²SCAN+rVV10 elastic constants in VASP, 5 runs (111 to 112 atoms): 577 to 995 s each on 16 vCPUs (AMD EPYC).", "HSE06 levels in VASP, 3 runs (111 to 112 atoms): 262 to 380 s each on 16 vCPUs (AMD EPYC, Intel Xeon).", "r²SCAN optical spectrum in VASP, 3 runs (111 to 112 atoms): 322 to 727 s each on 16 vCPUs (AMD EPYC, Intel Xeon)."]}